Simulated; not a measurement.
{"formula": "Ca2GeSiN4", "space_group": "I-4", "property": "Seebeck coefficient against doping and temperature", "of": {"carriers": "holes"}, "method": {"name": "Boltzmann equation at a constant relaxation time, on HSE06's bands with spin–orbit coupling, as our own script fitted them to its levels and r²SCAN's", "program": "The DFT code and BoltzTraP2 26.3.1", "known_error": "In our only tests with gaps over 1 eV in r²SCAN, on three oxides and TiCoSb, whose gaps reach 2.2 eV, it fell short of all 14 measured coefficients, typically by a third."}, "notes": ["BoltzTraP2 interpolated the bands from 288 k-points that symmetry leaves distinct, and misses further points near the edges by about 1 meV.", "Each mass is that of one parabolic band with as many holes and the same conductivity or Seebeck coefficient.", "The values without an axis are for grains of all orientations side by side.", "While one sign of carrier conducts, the coefficient depends on how the relaxation time changes with energy, and not on its length. The second set of values has scattering in proportion to the density of states, which in doped crystals missed measurements by more, nearly always falling short, and sometimes had the wrong sign.", "Doping only moves the Fermi level in the static crystal's bands, which is crude at 10²¹ per cm³. Phonon drag and polarons are left out, and whether the crystal can be so doped or so heated isn't calculated.", "The remaining notes are on the crystal's structure and ground state.", "The gap in r²SCAN is typically 20 to 30% too narrow, by our tests."], "caution": "Some of these results are doubtful; see the notes after them.", "values": {"net_doping_per_cm3": [1e+18, 1e+19, 1e+20, 1e+21], "seebeck_coefficient_microvolt_per_K": {"300 K": [657, 461, 277, 142], "600 K": [794, 596, 399, 214], "900 K": [841, 643, 445, 250]}, "seebeck_coefficient_with_scattering_by_density_of_states_microvolt_per_K": {"300 K": [525, 329, 150, 32], "600 K": [674, 476, 281, 113], "900 K": [758, 559, 363, 180]}, "seebeck_coefficient_by_axis_microvolt_per_K": {"a": {"300 K": [698, 500, 310, 155], "600 K": [811, 612, 415, 225], "900 K": [853, 654, 456, 260]}, "c": {"300 K": [618, 422, 240, 119], "600 K": [767, 568, 373, 195], "900 K": [819, 621, 423, 230]}}, "conductivity_over_relaxation_time_1e18_per_ohm_m_s": {"300 K": [0.019, 0.19, 1.8, 15], "600 K": [0.012, 0.12, 1.2, 11], "900 K": [0.009, 0.09, 0.9, 8.4]}, "conductivity_over_relaxation_time_by_axis_1e18_per_ohm_m_s": {"a": {"300 K": [0.014, 0.14, 1.4, 14], "600 K": [0.011, 0.11, 1.1, 11], "900 K": [0.0089, 0.089, 0.89, 8.5]}, "c": {"300 K": [0.029, 0.28, 2.5, 16], "600 K": [0.014, 0.14, 1.4, 11], "900 K": [0.0093, 0.093, 0.92, 8.3]}}, "fermi_level_below_the_valence_band_top_eV": {"300 K": [-0.12, -0.06, 0.01, 0.09], "600 K": [-0.33, -0.21, -0.09, 0.04], "900 K": [-0.57, -0.39, -0.21, -0.03]}, "conductivity_mass_in_electron_masses": {"300 K": [1.5, 1.5, 1.6, 1.9], "600 K": [2.3, 2.3, 2.3, 2.6], "900 K": [3.1, 3.1, 3.1, 3.3]}, "seebeck_mass_in_electron_masses": {"300 K": [3.6, 3.6, 3.9, 5.6], "600 K": [5.1, 5.1, 5.2, 5.4], "900 K": [4.9, 4.9, 4.9, 4.9]}, "highest_power_factor_over_relaxation_time_1e10_W_per_m_K2_s": {"300 K": 29, "600 K": 50, "900 K": 53}, "doping_at_that_power_factor_per_cm3": {"300 K": 1e+21, "600 K": 1e+21, "900 K": 1e+21}, "seebeck_coefficient_at_that_power_factor_microvolt_per_K": {"300 K": 142, "600 K": 214, "900 K": 250}, "gap_of_these_bands_eV": 5.01}, "structure": {"cell": {"a": 5.327, "c": 7.068}, "sites": [["Ca", "2a", 0, 0, 0], ["Ca", "2c", 0, 0.5, 0.25], ["Ge", "2b", 0, 0, 0.5], ["Si", "2d", 0, 0.5, 0.75], ["N", "8g", 0.1591, 0.2599, 0.6295]], "relaxed_in": "r²SCAN", "starting_structure": "a calculated one from the Open Quantum Materials Database"}, "ground_state": {"method": "r²SCAN", "program": "dft", "energy_above_hull_meV_per_atom": 16, "magnetic_order": "none"}, "notes_on_the_results": {"notes": ["The bands are r²SCAN's, corrected by a fit to HSE06's own levels at 81 k-points. Near the edges the fit misses a point that is left out of it by about 8 meV, on average.", "The bands have a gap of 5.01 eV, against a gap of 4.31 eV in r²SCAN with spin–orbit coupling.", "Within 0.3 eV of their top, the valence bands have maxima at Γ (one valley) and at the zone-boundary point k = (0, 0, 1) (one valley, shared by 2 bands, 0.03 eV lower). Here k is in the reciprocal axes of the conventional cell. Valleys with a barrier of under 15 meV between them count as one.", "The highest power factor is sought among the dopings of 10¹⁷ to 10²¹ per cm³ that give the coefficient the carriers' own sign, and leave the Fermi level within 0.5 eV of the gap. At 300, 600 and 900 K it is still rising at one of those limits.", "The remaining notes are on the crystal's structure and ground state.", "The crystal lies 16 meV per atom above another structure of this formula, one from our own calculations in space group Pc."]}, "run_times": {"this_property": ["r²SCAN+SOC single point with band energies, 6 runs (8 atoms, 108 k-points): from 12 s (bands at 24 k-points) to 37 s (bands at 148 k-points) on 16 vCPUs (Intel Xeon), summing to 1.9 min.", "r²SCAN+SOC single point with band energies (8 atoms, 108 k-points, bands at 14 k-points): 20 s on 4 vCPUs (Intel Xeon).", "Gaussian-process model of a hybrid's correction to the bands, 4 runs: 1 to 4 s each on 4 vCPUs (AMD EPYC), summing to 10 s.", "HSE06+SOC single point with band energies, 3 runs (8 atoms, 4×4×4 k-mesh, light settings): from 60 s (bands at 20 k-points) to 79 s (bands at 27 k-points) on 16 vCPUs (Intel Xeon), summing to 3.5 min.", "BoltzTraP2, band interpolation and Boltzmann transport (8 atoms, 18 bands, 288 irreducible k-points): 32 s on 4 vCPUs (AMD EPYC).", "BoltzTraP2, band interpolation and search for valleys (8 atoms, 18 bands, 288 irreducible k-points): 19 s on 4 vCPUs (AMD EPYC).", "Together these used 91 vCPU-minutes."]}}